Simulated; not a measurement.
{"formula": "RbUOBr4", "space_group": "C2/m", "property": "one free layer's structure and bands, and the energy to peel it off the crystal", "method": {"name": "r²SCAN+rVV10, with HSE06 for the gap that is marked so", "program": "dft", "known_error": "Layers with moments or a Hubbard U are all but untested against measurement, and in our tests of r²SCAN+rVV10 on others its exfoliation energies lay within the wide scatter of measurements for three crystals and 35% under the one measurement for a fourth, the gaps of 11 monolayers were on average a fifth narrower than tunnelling spectra give on a substrate (which itself narrows them), and the ionisation energies of three dichalcogenides were within 0.15 eV of the usual values on a substrate, so that with the narrow gaps their affinities came out 0.4 to 0.6 eV too large, while wide-gap BN's ionisation energy was 1.5 eV too small. Those tests were all without HSE06."}, "notes": ["The gap is called direct or indirect in the zone of the layer's magnetic cell.", "Here k is in the reciprocal vectors of the layer's cell.", "The f electrons may fill other orbitals in each run in HSE06 or with spin–orbit coupling, which isn't checked, so those gaps are less sure.", "The layer's other figures leave out spin–orbit coupling.", "The free layer keeps the order of spins that it has within the crystal, and no other was tried.", "The shortest contact between the crystal's layers is Br–Br.", "The layer was relaxed with about 14 Å of vacuum between its images, keeping its symmetry, and wasn't tested for distortions or unstable vibrations. Its cell is converged to about 0.3% by its stress, with any steps made between relaxations in fixed cells.", "The space group and the ground state are the bulk crystal's, as are the sizes of the errors in the later notes, though their warnings about the method hold for the layer too.", "The remaining notes are on the crystal's structure and ground state.", "A partly filled 5f shell has several states in r²SCAN, and a calculation can end in one that is up to 0.1 eV per atom above the lowest, with another gap and another ranking of the magnetic orders.", "The ground state's moments on uranium are the spins alone, without the orbital moments that spin–orbit coupling brings. The real moments on uranium, and their order, may be quite different, or they may vanish.", "r²SCAN puts the filled 5f levels of uranium too high and the empty ones too low, so the real gap may be much wider than r²SCAN's, as it was by 1.5 to 2 eV in our tests of three dioxides.", "With spin–orbit coupling a gap in r²SCAN+rVV10 is usually too narrow, so it needn't be nearer the real one than the gap without.", "r²SCAN+rVV10 can choose the wrong magnetic order, or give one to a crystal that really has none."], "caution": "Some of these results are doubtful; see the notes after them.", "values": {"exfoliation_energy_meV_per_Å2": 12.5, "exfoliation_energy_meV_per_atom": 60, "layer_band_gap_eV": 1.56, "layer_gap_is_direct": null, "layer_least_direct_gap_eV": 1.56, "layer_least_direct_gap_at": "k = (0, 0.5)", "layer_band_gap_hse06_eV": 3.3, "layer_band_gap_with_spin_orbit_eV": 1.27, "layer_ionisation_energy_eV": 6.97, "layer_electron_affinity_eV": 5.41, "layer_magnetic_order": "antiferromagnetic", "layer_thickness_between_outermost_nuclei_Å": 3.81, "layer_strain_when_freed_percent": {"least": -0.7, "greatest": -0.1}, "layer_spacing_in_the_crystal_Å": 6.39, "shortest_contact_between_layers_Å": 3.86}, "structure": {"free_layer": {"layer_group_in_its_standard_setting": "pmmm", "cell": {"a": 8.242, "b": 9.068, "gamma": 117.03}, "columns": ["element", "x", "y", "height_Å", "moment_within_its_sphere_μB"], "atoms": [["Rb", 0.0, 0.0, 0.0, 0.0], ["Rb", 0.5, 0.0, 0.0, 0.0], ["U", 0.0, 0.5, 0.0, -0.94], ["U", 0.5, 0.5, 0.0, 0.94], ["O", 0.25, 0.5, 0.0, 0.0], ["O", 0.75, 0.5, 0.0, 0.0], ["Br", 0.1213, 0.7426, -1.907, 0.03], ["Br", 0.3787, 0.2574, -1.907, -0.03], ["Br", 0.6213, 0.7426, -1.907, -0.03], ["Br", 0.8787, 0.2574, -1.907, 0.03], ["Br", 0.1213, 0.7426, 1.907, 0.03], ["Br", 0.3787, 0.2574, 1.907, -0.03], ["Br", 0.6213, 0.7426, 1.907, -0.03], ["Br", 0.8787, 0.2574, 1.907, 0.03]], "relaxed_in": "r²SCAN+rVV10"}, "bulk_crystal": {"cell": {"a": 13.442, "b": 4.124, "c": 8.132, "beta": 108.06}, "sites": [["Rb", "2a", 0, 0, 0], ["U", "2d", 0, 0.5, 0.5], ["O", "2c", 0, 0, 0.5], ["Br", "4i", 0.3499, 0, 0.1824], ["Br", "4i", 0.3541, 0, 0.6699]], "relaxed_in": "r²SCAN+rVV10", "starting_structure": "a guess, made by putting other elements into another crystal's structure, and relaxing or resizing it with learned potentials"}}, "ground_state": {"method": "r²SCAN+rVV10", "program": "dft", "energy_above_hull_meV_per_atom": 0, "magnetic_order": "antiferromagnetic"}, "notes_on_the_results": {"notes": ["The layer's gap comes out indirect, with its valence top at Γ and its conduction bottom at k = (0, 0.5), but by under 0.1 eV, too little for the method to settle.", "In HSE06, by the DFT code, at the same positions and without spin–orbit coupling, the layer's gap is 3.30 eV. The crystal's gap in HSE06 is 3.19 eV.", "In the DFT code's r²SCAN+rVV10, the layer's gap is 1.27 eV with spin–orbit coupling and 1.56 eV without. The run with the coupling was started with the spins along the layer's normal.", "The cell given is the layer's magnetic one, with 2 times the area of its chemical cell.", "The layer keeps about the crystal's gap, which suggests that its f electrons fill the same orbitals. If they don't, the exfoliation energy may be far off."]}, "run_times": {"this_property": ["r²SCAN+rVV10 single point, 7 runs (14 atoms, spin-polarised): from 8 s to 27 s (both of those: 45 k-points) on 16 vCPUs (AMD EPYC), summing to 88 s.", "r²SCAN+rVV10 single point (14 atoms, 9 k-points, spin-polarised, cell with vacuum): 35 s on 4 vCPUs (Intel Xeon).", "r²SCAN+rVV10 relaxation in a fixed cell, 4 runs (14 atoms, 9 k-points, spin-polarised, cell with vacuum): from 11 s (3 steps) to 33 s (4 steps) on 16 vCPUs, summing to 81 s.", "r²SCAN+rVV10 single point with band energies, 5 runs (14 atoms, spin-polarised, cell with vacuum): from 12 s (12 k-points, bands at 10 k-points) to 17 s (9 k-points, bands at 15 k-points) on 16 vCPUs (AMD EPYC), summing to 78 s.", "HSE06 single point with band energies, 4 runs (14 atoms, spin-polarised): from 3.2 min (3×3×3 k-mesh, bands at 4 k-points) to 8.8 min (4 k-points, bands at 2 k-points, cell with vacuum) on 32 vCPUs, summing to 22 min.", "PBEsol+U single point, 4 runs (14 atoms, spin-polarised): from 10 s (8 k-points) to 43 s (3 k-points, cell with vacuum) on 4 vCPUs, summing to 81 s.", "PBEsol+U search for the lowest filling of the orbitals, 2 runs (14 atoms, spin-polarised, light settings): 22 s (3 k-points, cell with vacuum) and 29 s (8 k-points) on 4 vCPUs (AMD EPYC).", "r²SCAN+rVV10+SOC single point with band energies, 2 runs (14 atoms, 12 k-points, cell with vacuum): 23 s (bands at 10 k-points) and 38 s (with a search for the band edges over many further k-points) on 16 vCPUs (AMD EPYC).", "Together these used 13 vCPU-hours."]}}